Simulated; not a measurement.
{"formula": "NH4H2PO3", "space_group": "P2_1/c", "property": "orbital make-up of the electronic states", "method": {"name": "r²SCAN+rVV10, with Löwdin's projections of the states", "program": "our DFT code", "known_error": "In our tests on 61 crystals, our DFT code and VASP agreed within 0.05 eV on a centre and 1 point on a share nine times in ten, but another choice of orbitals often changes a share by 10 to 60% of itself, and typically moves a centre by 0.1 eV, or by 0.3 for an early metal's d and 0.7 for a metal's p."}, "notes": ["Our DFT code projects the states on free atoms' orbitals, made orthogonal by Löwdin's method, and our own script averages over energy, so counts and shares are approximate.", "A shell's centre is the mean energy of the middle 80% of its filled states, over all its element's atoms, and its marks are the means around their 10% and 90% points. Its count includes its share of the bonds, so a formally empty shell has one too.", "What a shell has below the lowest energy that is counted, as in the 2s bands of N, O and F, is left out, so its count can be short.", "Energies are from the valence-band top, and states are counted down to −12 eV. A shell may have gaps between its marks, so its centre is a mean and needn't be a level. Weight in a distant band can pull a mark far out, and the centre too.", "The shares of the highest filled and the lowest empty state are means over any states that are degenerate with them. Those within 0.3 eV can differ, since a flatter band nearby can outweigh that state.", "The remaining notes are on the crystal's structure and ground state.", "In a crystal of molecules, the gap in r²SCAN+rVV10 was typically 35 to 45% narrower than by G₀W₀ in our tests."], "caution": "Some of these results are doubtful; see the notes after them.", "structure": {"cell": {"a": 6.23, "b": 7.864, "c": 8.831, "beta": 121.23}, "sites": [["N", "4e", 0.1032, 0.1299, 0.3815], ["H", "4e", 0.0787, 0.587, 0.1912], ["H", "4e", 0.1292, 0.2428, 0.3341], ["H", "4e", 0.1543, 0.1417, 0.512], ["H", "4e", 0.2174, 0.0404, 0.371], ["H", "4e", 0.3233, 0.7293, 0.9472], ["H", "4e", 0.3275, 0.0643, 0.0958], ["P", "4e", 0.4235, 0.5947, 0.6742], ["O", "4e", 0.2598, 0.7276, 0.5238], ["O", "4e", 0.3026, 0.1032, 0.7678], ["O", "4e", 0.3626, 0.6179, 0.8174]], "relaxed_in": "r²SCAN+rVV10", "starting_structure": "a calculated one from the Materials Project"}, "values": {"filled_shells": {"N 2p": {"electrons_per_atom": 4.2, "centre_eV": -6.36, "lower_mark_eV": -6.9, "upper_mark_eV": -3.9}, "H 1s": {"electrons_per_atom": 0.5, "centre_eV": -5.73, "lower_mark_eV": -7.8, "upper_mark_eV": -0.9}, "P 3p": {"electrons_per_atom": 1.5, "centre_eV": -4.83, "lower_mark_eV": -7.3, "upper_mark_eV": -2.4}, "O 2p": {"electrons_per_atom": 5.0, "centre_eV": -2.16, "lower_mark_eV": -6.6, "upper_mark_eV": -0.3}}, "shares_within_0.3_eV_of_the_valence_band_top_percent": {"O 2p": 90, "H 1s": 5, "N 2p": 1, "P 3p": 1, "the rest": 3}, "shares_within_0.3_eV_of_the_conduction_band_bottom_percent": {"H 1s": 34, "P 3p": 17, "O 2p": 7, "N 2p": 1, "the rest": 42}, "shares_of_the_highest_filled_state_percent": {"O 2p": 87, "H 1s": 7, "N 2p": 3, "P 3p": 1, "the rest": 3}, "shares_of_the_lowest_empty_state_percent": {"H 1s": 42, "P 3p": 12, "O 2p": 5, "the rest": 41}}, "ground_state": {"method": "r²SCAN+rVV10", "program": "our DFT code", "energy_above_hull_meV_per_atom": 8, "magnetic_order": "none"}, "notes_on_the_results": {"notes": ["The rest of the states lies in shells that aren't named, such as most elements' outer s, or in no orbital, as between the atoms. At the conduction-band bottom it is so large that the named shells are a poor description."]}, "run_times": {"this_property": ["Our DFT code, r²SCAN+rVV10 single point with density of states (44 atoms, 4×4×4 k-mesh, 504-point k-mesh for the density of states): 42 s on 16 vCPUs (AMD EPYC)."]}}